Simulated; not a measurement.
{"formula": "PrAs", "space_group": "Fm-3m", "property": "surface energy and work function", "of": {"face": "(1 1 1)", "termination": "half a plane of Pr, with As at 1.75 Å beneath it as cut"}, "method": {"name": "r²SCAN+rVV10 on a slab", "program": "our DFT code", "known_error": "In our r²SCAN tests, work functions were 0.2 eV too low on average and up to 0.7 (37 faces of 16 crystals), and five elements' mean surface energies within 21% of measurement; compounds' are untested."}, "notes": ["The surface stress is rough: in our test on one face of a metal, it went from 0.8 to 1.9 N/m with the mesh and the thickness.", "The cut leaves half of one plane on each side, and a face that ends in a whole plane can have very different values.", "The cut breaks 18.8 Pr–As (3.03 Å) bonds per nm², for the two new faces together.", "The slab is bare and stoichiometric. A learned potential (PET-OMat) chose its cut and starting positions, from which r²SCAN+rVV10 relaxed it. A reconstruction may have been missed, and no other thickness was tried.", "The remaining notes are on the crystal's structure and ground state.", "Pr is calculated as trivalent, with its 4f electrons held in the core, so their moment and levels are left out. Its PAW file is pslibrary's, regenerated with an added f projector that was set by agreement with VASP."], "structure": {"cell": {"a": 6.068}, "sites": [["Pr", "4a", 0, 0, 0], ["As", "4b", 0.5, 0.5, 0.5]], "relaxed_in": "r²SCAN+rVV10", "starting_structure": "a measured one from the Crystallography Open Database", "slab": {"atoms": 16, "thickness_A": 14.0, "surface_cell": {"a": 4.29, "b": 7.43, "gamma": 90.0}}}, "values": {"surface_energy_J_per_m2": 1.76, "work_function_eV": 1.84, "tensile_surface_stress_averaged_over_directions_N_per_m": -0.5, "outer_atoms_move_out_from_slab_middle_A": {"Pr": -0.36}}, "ground_state": {"method": "r²SCAN+rVV10", "program": "our DFT code", "energy_above_hull_meV_per_atom": 0, "magnetic_order_without_4f_moments": "none"}, "run_times": {"this_property": ["The learned potential PET-OMat, first guess at the structure, which DFT may not use (2 atoms): 7 s on 4 vCPUs (Intel Xeon).", "The learned potential PET-OMat, screening and relaxations of candidate slabs, 3 runs (at most 112 atoms): from 20 s (1 face) to 30 s (8 faces) on 16 vCPUs, summing to 74 s.", "Our DFT code, r²SCAN+rVV10 relaxation in a fixed cell, 4 runs (cell with vacuum): from 10 s (10 atoms, 81 k-points, 4 steps) to 52 s (28 atoms, 30 k-points, 4 steps) on 16 vCPUs (AMD EPYC), summing to 1.7 min.", "Our DFT code, r²SCAN+rVV10 single point, 5 runs: from 23 s (2 atoms, 3,718 k-points) to 55 s (4 atoms, 1,953 k-points) on 4 vCPUs (AMD EPYC), summing to 3.3 min.", "Our DFT code, r²SCAN+rVV10 single point, 3 runs (cell with vacuum): from 12 s (14 atoms, 117 k-points) to 45 s (28 atoms, 63 k-points) on 16 vCPUs (AMD EPYC), summing to 85 s.", "Together these used 83 vCPU-minutes.", "These runs were for 4 cuts of its faces together."]}}